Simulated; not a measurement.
{"formula": "Rh6PdPt", "space_group": "P4/mmm", "property": "relaxed structure and formation energy", "method": {"name": "r²SCAN", "program": "dft", "known_error": "On alloys and other crystals with few anions or none in our tests, it missed measured formation enthalpies by 0.05 eV per atom and volumes by 1.5% on average. Its competing phases and elements may have used any of our builds. Put on one zero, their energies agreed within 0.13 meV per atom in nine of ten, but about one magnetic run in fifty ended in another state."}, "notes": ["A learned potential took the relaxation's first steps, and DFT finished it. No distortion of lower symmetry was looked for, except any that an order of spins or orbitals brings, so the crystal may be unstable against one.", "The values with spin–orbit coupling rest on a further run, with no atom moved. All the others leave it out.", "The hull is built from a list of measured and predicted phases of these elements, in the same method. Most of those were relaxed by a learned potential and then loosely by DFT, which in a few left the potential's cell as it was.", "In our tests the cohesive energies of 22 transition metals missed by 0.4 eV per atom on average, and a compound carries its elements' errors in proportion.", "The states at the Fermi level are averaged over about 0.1 eV.", "A label such as Rh1 counts that element's sites, in the structure's order.", "The formation energy is relative to fcc Rh, fcc Pd (ferromagnetic in r²SCAN, unlike the real metal; the moments lower that metal by about 10 meV per Pd atom) and fcc Pt.", "Our list of phases has no other structure of this formula, so none was compared."], "values": {"formation_energy_eV_per_atom": 0.04, "energy_above_hull_meV_per_atom": 54, "cohesive_energy_eV_per_atom": 5.26, "band_gap_eV": 0.0, "states_at_fermi_level_per_eV_per_atom": 1.61, "unenhanced_sommerfeld_coefficient_mJ_per_K2_per_mol_of_atoms": 3.8, "density_g_per_cm3": 13.57, "volume_Å3_per_atom": 14.05, "magnetic_order": "none", "formation_energy_with_spin_orbit_eV_per_atom": 0.036, "band_gap_with_spin_orbit_eV": 0.0, "states_at_fermi_level_with_spin_orbit_per_eV_per_atom": 1.59, "dimensions_of_bonding": 3, "is_polar": false, "nearest_neighbours_Å": {"Rh–Pt": 2.7, "Rh–Rh": 2.7, "Rh–Pd": 2.71}, "neighbours": {"Rh1": "4 Pd at 2.71 Å and 8 Rh at 2.71 Å [cuboctahedron]", "Rh2": "8 Rh at 2.70 Å and 4 Pt at 2.71 Å [cuboctahedron]", "Rh3": "8 Rh (2 at 2.70 and 6 at 2.71 Å), 2 Pt at 2.70 Å and 2 Pd at 2.71 Å [cuboctahedron]", "Pd": "12 Rh at 2.71 Å [cuboctahedron]", "Pt": "12 Rh (8 at 2.70 and 4 at 2.71 Å) [cuboctahedron]"}, "shortest_distances_of_other_pairs_Å": {"Pd–Pt": 3.83, "Pd–Pd": 3.83, "Pt–Pt": 3.83}, "lowest_mixture_of_other_formulas": [{"formula": "Rh8Pt", "space_group": "I4/mmm", "share_of_atoms": 0.844, "formation_energy_eV_per_atom": -0.012, "structure_is_from": "Alexandria"}, {"formula": "Pd3Pt", "space_group": "Cmmm", "share_of_atoms": 0.094, "formation_energy_eV_per_atom": -0.026, "structure_is_by_analogy": true}, {"formula": "Pd7Pt", "space_group": "Fm-3m", "share_of_atoms": 0.062, "formation_energy_eV_per_atom": -0.015, "structure_is_from": "Alexandria"}], "energy_above_that_mixture_meV_per_atom": 54}, "structure": {"cell": {"a": 3.833, "c": 7.653}, "sites": [["Rh", "1a", 0, 0, 0], ["Rh", "1b", 0, 0, 0.5], ["Rh", "4i", 0, 0.5, 0.2511], ["Pd", "1c", 0.5, 0.5, 0], ["Pt", "1d", 0.5, 0.5, 0.5]], "relaxed_in": "r²SCAN", "before_relaxation": {"source": "a calculated one from the Alexandria database", "space_group": "P4/mmm", "cell": {"a": 3.87, "c": 7.739}, "sites": [["Rh", "1a", 0, 0, 0], ["Rh", "1b", 0, 0, 0.5], ["Rh", "4i", 0, 0.5, 0.2513], ["Pd", "1c", 0.5, 0.5, 0], ["Pt", "1d", 0.5, 0.5, 0.5]]}}, "notes_on_the_results": {"notes": ["No lower state came from starting with parallel or opposed spins. The first, coarse run had moments, which died in the relaxation."]}, "run_times": {"relaxation_and_ground_state": ["The learned potential PET-MAD, first guess at the structure, which DFT may not use (8 atoms): 12 s on 4 vCPUs (AMD EPYC).", "r²SCAN single point, 20 runs (8 atoms): from 7 s (294 k-points, light settings) to 46 s (294 k-points, spin-polarised, light settings) on 4 vCPUs (Intel Xeon), summing to 5.9 min.", "r²SCAN relaxation, 3 runs (8 atoms, 4 steps): from 10 s (810 k-points) to 20 s (384 k-points, spin-polarised) on 16 vCPUs (Intel Xeon), summing to 47 s.", "r²SCAN single point with band energies (8 atoms, 384 k-points, bands at 175 k-points): 23 s on 4 vCPUs (Intel Xeon).", "r²SCAN single point with density of states (8 atoms, 216 k-points, 1,728-point k-mesh for the density of states): 24 s on 4 vCPUs (Intel Xeon).", "r²SCAN+SOC single point with density of states (8 atoms, 216 k-points, 1,728-point k-mesh for the density of states): 39 s on 16 vCPUs (Intel Xeon).", "Together these used 51 vCPU-minutes."]}}